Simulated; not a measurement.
{"formula": "AgCu2AsS4", "space_group": "I-42m", "property": "point defect", "of": {"defect": "S vacancy"}, "method": {"name": "r²SCAN supercell at one k-point, searched from several starting structures in PBEsol, corrected for its size, and set against HSE06's band edges", "program": "VASP 6.6.1, with our DFT code for the band edges and the permittivity, and pydefect 0.10.1 for the correction", "known_error": "Seven anion vacancies' levels were 0.6 eV from measured ones on average; formation energies were 0.5 eV off for Schottky and Frenkel pairs, nearly all in halides, and a like calculation of neutral oxygen vacancies was 0.8 eV off."}, "notes": ["The remaining notes are on the crystal's structure and ground state.", "r²SCAN puts Cu's and Ag's filled d levels too high, so such a compound's gap is typically 0.6 to 1.1 eV too narrow, and can close."], "caution": "Some of these results are doubtful; see the notes after them.", "values": {"host_band_gap_eV": 1.2, "stable_charges": [0], "further_charges_may_be_stable": true, "transition_levels": [], "formation_energy_with_fermi_level_at_valence_band_top_eV": {"0": 0.76}, "formation_energy_with_fermi_level_in_mid_gap_eV": 0.76, "growth_for_these_energies": {"favours_the_defect": "most", "chemical_potentials_from_elements_at_0_K_eV": {"S": -0.01}, "in_equilibrium_with": ["the phases into which the crystal would decompose, in its place", "solid AgS₂ (structure by analogy)", "solid Ag₇AsS₆ from the Materials Project", "solid Ag₃AsS₄ from the Materials Project"]}}, "structure": {"cell": {"a": 5.53, "c": 10.172}, "sites": [["Ag", "2a", 0, 0, 0], ["Cu", "4d", 0, 0.5, 0.25], ["As", "2b", 0, 0, 0.5], ["S", "8i", 0.2265, 0.2265, 0.3661]], "relaxed_in": "r²SCAN", "starting_structure": "a calculated one from the Alexandria database"}, "ground_state": {"method": "r²SCAN", "program": "our DFT code", "energy_above_hull_meV_per_atom": 21, "magnetic_order": "none"}, "notes_on_the_results": {"notes": ["Charges from +2 to 0 were calculated, in a supercell of 48 atoms whose images lie 10.1 Å apart. There, at one mean-value k-point, away from Γ, VASP relaxed six defect structures with PBEsol, and then, with r²SCAN, the best at each charge that the defect held. A relaxation stops, often at its first step in the second functional, once it is predicted to gain under 4 meV more in the first or 8 meV in the second, and that gain is counted. One that runs out of steps may have up to 50 meV left. The size correction (after Kumagai and Oba) uses a static permittivity of 12.1 to 13.4 by axis, from our DFT code's perturbation theory with r²SCAN. That functional gives this crystal a direct gap of only 0.41 eV, so the permittivity is a rough one, from a coarse k-mesh that avoids the points of high symmetry.", "Aligned by the mean electrostatic potential, HSE06's valence-band top lies 0.59 eV below r²SCAN's, and its conduction-band bottom 0.19 eV above r²SCAN's, whose gap is 0.42 eV with the supercell's settings. Unless it is said below, a deep level stays put while those edges move, so its depth changes by that edge's shift.", "The defect is neutral at every Fermi level, with no level in the gap.", "At a charge of 0, its nearest As (at first 2.23 Å away) moves about 0.25 Å inwards, its 2 nearest Cu (at first 2.29 Å away) move about 0.7 Å outwards, and its nearest Ag (at first 2.54 Å away) moves about 0.5 Å outwards.", "These energies put the crystal 21 meV per atom above its competing phases of other formulas, which is within the functional's error, so it is taken as level with them, which narrows the chemical potentials' range or fixes them.", "No run was made at a negative charge, since the search stops where PBEsol shows no level of the defect's own for more electrons, so such a state isn't ruled out."]}, "run_times": {"this_property": ["Our DFT code, r²SCAN single point (8 atoms, 75 k-points): 4 s on 4 vCPUs (AMD EPYC 9R45).", "Our DFT code, HSE06 single point with band energies (8 atoms, 5×5×5 k-mesh, bands at 1 k-point): 59 s on 16 vCPUs (AMD EPYC).", "Our DFT code, r²SCAN single point with band energies (8 atoms, 147 k-points, bands at 4 k-points): 10 s on 4 vCPUs (AMD EPYC).", "Our DFT code, r²SCAN DFPT permittivity and Born charges with their ground state (8 atoms, 75 k-points): 13 min on 4 vCPUs (Intel Xeon Platinum 8488C).", "Our DFT code, r²SCAN DFPT Γ-point phonons with their ground state (8 atoms, 75 k-points): 22 min on 4 vCPUs (Intel Xeon 6975P-C).", "pydefect, finite-size charge corrections, 3 runs: 2 s each on 4 vCPUs (Intel Xeon), summing to 6 s.", "Its runs, timed or not, include those on the perfect crystal, and any on an element, but not those behind its hull of competing phases."]}}